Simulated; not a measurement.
{"formula": "Rb2Sr(CO3)2", "space_group": "R-3m", "property": "orbital make-up of the electronic states", "method": {"name": "r²SCAN, with Löwdin's projections of the states", "program": "our DFT code", "known_error": "In our tests on 61 crystals, our DFT code and VASP agreed within 0.05 eV on a centre and 1 point on a share nine times in ten, but another choice of orbitals often changes a share by 10 to 60% of itself, and typically moves a centre by 0.1 eV, or by 0.3 for an early metal's d and 0.7 for a metal's p."}, "notes": ["Our DFT code projects the states on free atoms' orbitals, made orthogonal by Löwdin's method, and our own script averages over energy, so counts and shares are approximate.", "A shell's centre is the mean energy of the middle 80% of its filled states, over all its element's atoms, and its marks are the means around their 10% and 90% points. Its count includes its share of the bonds, so a formally empty shell has one too.", "What a shell has below the lowest energy that is counted, as in the 2s bands of N, O and F, is left out, so its count can be short.", "Energies are from the valence-band top, and states are counted down to −12 eV, or −17 for Rb 4p. A shell may have gaps between its marks, so its centre is a mean and needn't be a level. Weight in a distant band can pull a mark far out, and the centre too.", "The shares of the highest filled and the lowest empty state are means over any states that are degenerate with them. Those within 0.3 eV can differ, since a flatter band nearby can outweigh that state.", "The empty d shell of Sr is projected on for the shares, and not for the counts.", "The d shell of Sr is wide enough to take in part of the neighbours' states, so its weight in the filled states can be too high.", "These states are calculated without spin–orbit coupling, which would split Rb 4p.", "The remaining notes are on the crystal's structure and ground state.", "The gap in r²SCAN is typically 20 to 30% too narrow, by our tests."], "caution": "Some of these results are doubtful; see the notes after them.", "structure": {"cell": {"a": 5.603, "c": 19.216}, "sites": [["Rb", "6c", 0, 0, 0.2073], ["Sr", "3a", 0, 0, 0], ["C", "6c", 0, 0, 0.4131], ["O", "18h", 0.1329, 0.8671, 0.5867]], "relaxed_in": "r²SCAN", "starting_structure": "a calculated one, made by putting other elements into a structure from the Materials Project or the Crystallography Open Database and relaxing it with the learned potential PET-OMat"}, "values": {"filled_shells": {"Rb 4p": {"electrons_per_atom": 6.0, "centre_eV": -9.5, "lower_mark_eV": -9.8, "upper_mark_eV": -9.0}, "C 2p": {"electrons_per_atom": 1.4, "centre_eV": -5.83, "lower_mark_eV": -6.2, "upper_mark_eV": -5.4}, "O 2p": {"electrons_per_atom": 4.9, "centre_eV": -2.98, "lower_mark_eV": -6.8, "upper_mark_eV": -0.7}}, "shares_within_0.3_eV_of_the_valence_band_top_percent": {"O 2p": 98, "Sr 4d": 1, "the rest": 1}, "shares_within_0.3_eV_of_the_conduction_band_bottom_percent": {"Sr 4d": 15, "C 2p": 3, "O 2p": 1, "the rest": 81}, "shares_of_the_highest_filled_state_percent": {"O 2p": 100}, "shares_of_the_lowest_empty_state_percent": {"Sr 4d": 10, "C 2p": 1, "the rest": 89}}, "ground_state": {"method": "r²SCAN", "program": "our DFT code", "energy_above_hull_meV_per_atom": 5, "magnetic_order": "none"}, "notes_on_the_results": {"notes": ["The highest energy at which Rb 4p holds most of the states is −9.09 eV, and the next band begins 0.80 eV above that.", "The rest of the states lies in shells that aren't named, such as most elements' outer s, or in no orbital, as between the atoms. At the conduction-band bottom it is so large that the named shells are a poor description. Most metals' empty p shells aren't projected on, so their neighbours' counts and shares take in part of that weight."]}, "run_times": {"this_property": ["Our DFT code, r²SCAN single point with density of states, 2 runs (11 atoms, 6×6×6 k-mesh, 12×12×12 k-mesh for the density of states): 10 to 19 s each on 16 vCPUs (Intel Xeon).", "Of these, the runs added for the analysis of the shells (methods run: r²SCAN) used 5.1 vCPU-minutes.", "Of these, the runs added for the analysis of the band edges (methods run: r²SCAN) used 2.7 vCPU-minutes.", "A calculation may also rest on runs that weren't added for it."]}}